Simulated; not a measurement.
{"formula": "RbLi2PbF5", "space_group": "P4/mmm", "property": "band gap", "method": {"name": "HSE06, without phonons or spin–orbit coupling, but for the values that name the coupling", "program": "dft", "known_error": "In our tests on ten halides of Tl or Pb, HSE06 without spin–orbit coupling missed the measured gap by 0.3 eV on average, either way."}, "notes": ["The change that spin–orbit coupling makes to the gap is from HSE06 made self-consistent with it.", "In our tests on five halides of Tl or Pb, HSE06's gap with the coupling was 0.4 to 1.0 eV narrower than the measured one."], "values": {"band_gap_eV": 5.98, "gap_type": "direct", "valence_top_at": "R", "conduction_bottom_at": "R", "least_direct_gap_eV": 5.98, "band_gap_with_spin_orbit_eV": 5.66, "least_direct_gap_with_spin_orbit_eV": 5.66}, "structure": {"cell": {"a": 4.003, "c": 7.788}, "sites": [["Rb", "1a", 0, 0, 0], ["Li", "2h", 0.5, 0.5, 0.2338], ["Pb", "1b", 0, 0, 0.5], ["F", "1c", 0.5, 0.5, 0], ["F", "4i", 0, 0.5, 0.3001]], "relaxed_in": "r²SCAN", "starting_structure": "a calculated one from the Alexandria database"}, "ground_state": {"method": "r²SCAN", "program": "dft", "energy_above_hull_meV_per_atom": 18, "band_gap_eV": 5.03, "band_gap_with_spin_orbit_eV": 4.71, "magnetic_order": "none"}, "notes_on_the_results": {"notes": ["The valence bands are as high at X, to within 0.01 eV."]}, "run_times": {"this_property": ["HSE06 single point with band energies (9 atoms, 75 k-points, bands at 5 k-points): 7 s on 16 vCPUs (AMD EPYC).", "HSE06 single point (9 atoms, 32 k-points): 4 s on 16 vCPUs (AMD EPYC).", "HSE06+SOC single point (9 atoms, 32 k-points): 31 s on 16 vCPUs (Intel Xeon).", "Together these used 11 vCPU-minutes."]}}